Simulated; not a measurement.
{"formula": "CsCrCl3", "space_group": "C2/c", "property": "core-level binding energy in X-ray photoemission", "of": {"line": "Cs 3d5/2"}, "method": {"name": "r²SCAN+U (U = 1 eV on Cr) without the valence electrons' spin–orbit coupling, with a core electron taken out of one atom in a supercell of 50 atoms, and the valence electrons relaxed (ΔSCF)", "program": "dft", "known_error": "We have set no line with a U against a measurement. Without one, r²SCAN's own energies in crystals with a gap were usually too high, by up to 1.3 eV for a 1s line and 3.8 for others."}, "notes": ["The spins were started in the crystal's antiferromagnetic order.", "Counted from the valence band's top, an energy tells as much of that top as of the atom's charge, and a spectrum that is counted from the Fermi level would lie higher.", "The energies are the calculation's own, with no measured line to set their scale. In the supercell, the DFT code's search for a lower state of the electrons was off. Satellites, vibrations and surfaces are left out.", "The remaining notes are on the crystal's structure and ground state.", "In our tests on five chlorides and bromides, the gap in r²SCAN with a U was up to 1.5 eV too narrow.", "r²SCAN+U+rVV10 can choose the wrong magnetic order, or give one to a crystal that really has none.", "With a U, an order of the d orbitals can distort a crystal far more than it really does."], "values": {"binding_energy_from_the_valence_band_top_eV": 723.78, "counted_from": "the valence band's top"}, "structure": {"cell": {"a": 7.249, "b": 12.277, "c": 6.157, "beta": 92.75}, "sites": [["Cs", "4e", 0, 0.3367, 0.25], ["Cr", "4a", 0, 0, 0], ["Cl", "4e", 0, 0.8464, 0.25], ["Cl", "8f", 0.2431, 0.0842, 0.2181]], "relaxed_in": "r²SCAN+U+rVV10 (U = 1 eV on Cr)", "starting_structure": "a calculated one from the Materials Project"}, "ground_state": {"method": "r²SCAN+U+rVV10", "program": "dft", "energy_above_hull_meV_per_atom": 0, "magnetic_order": "antiferromagnetic"}, "notes_on_the_results": {"notes": ["The same calculation in plain r²SCAN gives 724.20 eV.", "The hole leaves the supercell charged. The DFT code adds 0.57 eV for its periodic images, with the electrons' permittivity of 3.1 to 3.4 that it gives in PBEsol+U.", "The remaining notes are on the crystal's structure and ground state.", "The crystal's relaxation began in space group P6_3/mmc with 10 atoms in the primitive cell, and didn't keep that symmetry."]}, "run_times": {"this_property": ["r²SCAN+U single point (10 atoms, 45 k-points, spin-polarised): 24 s on 4 vCPUs (Intel Xeon).", "PBEsol+U DFPT permittivity and Born charges with their ground state (10 atoms, 80 k-points, further k-points of its own for the field's response, spin-polarised): 36 s on 16 vCPUs (AMD EPYC).", "pydefect, image-charge correction: 1 s on 4 vCPUs (Intel Xeon).", "r²SCAN+U ΔSCF core-level binding energy from a ground state and a core-hole run (50 atoms, 9 k-points, spin-polarised): 4.4 min on 16 vCPUs (Intel Xeon).", "r²SCAN+U+rVV10 single point (10 atoms, 45 k-points, spin-polarised): 9 s on 16 vCPUs (Intel Xeon).", "r²SCAN single point (10 atoms, 45 k-points, spin-polarised): 38 s on 4 vCPUs (Intel Xeon).", "r²SCAN ΔSCF core-level binding energy from a ground state and a core-hole run (50 atoms, 9 k-points, spin-polarised): 8.4 min on 16 vCPUs (Intel Xeon).", "Together these used 3.7 vCPU-hours."]}}